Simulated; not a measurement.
{"formula": "SrCa4P8", "space_group": "C2/m", "property": "lattice thermal conductivity", "of": {"temperature_K": 300}, "method": {"name": "the phonons' Boltzmann equation with three-phonon, four-phonon and isotope scattering, and wave-like tunnelling between branches, on forces from r²SCAN", "program": "The DFT code, phono3py 4.13 and FourPhonon 1.3, with our own scripts for the force constants", "known_error": "In our test of r²SCAN near 300 K on 44 crystals that are bonded in three dimensions, it lay typically 13% above single crystals' measured values and 50% above polycrystals', and one in ten was off by a factor of 2."}, "notes": ["Sr and Ca are ordered here on sites with like surroundings, over which a real sample may mix them at random. The conductivity is the ordered model's. Scattering by disorder is left out, so the disordered alloy's may be several times lower, above all where it mixes unlike masses.", "The conductivity is a mean over directions, for the perfect lattice as it is at 0 K, whether or not that survives to this temperature.", "The force constants were fitted to the forces in 108 randomly displaced supercells, with Born charges found by perturbation theory with r²SCAN.", "The strongest bonds set the cubic forces' share, which says little of a loosely held atom.", "The carriers' medians are weighted by the heat that each mode carries, and that of the free path needn't be the product of the other two. These medians follow whichever modes still carry the heat, so more scattering can raise them.", "Branches are counted from the lowest at each wavevector.", "The phonons' mesh has 630 wavevectors, and a listed mode's share of the heat is that of all its equivalent wavevectors together. The modes nearest Γ also stand for the longer waves that the mesh misses, so their shares, and those of the lowest frequencies, depend on the mesh.", "Tunnelling between branches is in the conductivity, and is left out of the shares of the heat and of the medians.", "An element's sites are numbered in the order in which the structure lists them.", "Wavevectors q are in the reciprocal axes of the conventional cell. After ≡ comes the shortest equivalent one.", "The remaining notes are on the crystal's structure and ground state.", "The gap in r²SCAN is typically 20 to 30% too narrow, by our tests."], "values": {"conductivity_W_per_m_K": 4.3, "conductivity_by_axis_W_per_m_K": {"a": 4.3, "b": 3.6, "c": 5.1}, "principal_conductivities_W_per_m_K": [3.6, 4.1, 5.1], "isotopically_pure_conductivity_W_per_m_K": 4.3, "conductivity_in_100_nm_grains_W_per_m_K": 2.9, "conductivity_by_axis_within_one_100_nm_grain_W_per_m_K": {"a": 3.0, "b": 2.4, "c": 3.5}, "frequency_below_which_heat_is_carried_in_100_nm_grains_cm-1": {"50%": 85, "90%": 190}, "percent_of_heat_by_the_lowest_three_branches_in_100_nm_grains": 55, "lattice_thermal_diffusivity_mm2_per_s": 2.7, "isochoric_heat_capacity_MJ_per_m3_K": 1.6, "heat_carriers": {"median_free_path_nm": 30, "median_speed_km_per_s": 3.1, "median_lifetime_ps": 9.3, "percent_of_heat_capacity_that_carries_half_the_heat": 1.1}, "frequency_below_which_heat_is_carried_cm-1": {"50%": 64, "90%": 171}, "percent_of_heat_by_frequency_cm-1": {"0 to 25": 6, "25 to 50": 30, "50 to 75": 24, "75 to 100": 11, "100 to 125": 8, "125 to 150": 6, "150 to 175": 7, "175 to 200": 3, "200 to 225": 2, "over 225": 4}, "percent_of_heat_by_branch": {"1": 27, "2": 20, "3": 20, "4": 4, "5": 2, "6": 2, "7 to 39": 24}, "modes_that_carry_the_most_heat": [{"branch": 3, "at": "q = (0, 0, 1/7)", "equivalent_wavevectors": 2, "frequency_cm-1": 41, "speed_km_per_s": 6.1, "lifetime_ps": 50, "percent_of_heat": 4.0}, {"branch": 3, "at": "q = (1/9, 0, 0)", "equivalent_wavevectors": 2, "frequency_cm-1": 34, "speed_km_per_s": 6.1, "lifetime_ps": 43, "percent_of_heat": 2.8}, {"branch": 2, "at": "q = (1/9, 0, −1/7)", "equivalent_wavevectors": 2, "frequency_cm-1": 27, "speed_km_per_s": 3.6, "lifetime_ps": 96, "percent_of_heat": 2.6}, {"branch": 1, "at": "q = (0, 1/5, 1/7)", "equivalent_wavevectors": 4, "frequency_cm-1": 30, "speed_km_per_s": 3.5, "lifetime_ps": 61, "percent_of_heat": 2.6}, {"branch": 1, "at": "q = (1/9, 1/5, 0)", "equivalent_wavevectors": 4, "frequency_cm-1": 27, "speed_km_per_s": 3.4, "lifetime_ps": 59, "percent_of_heat": 2.2}, {"branch": 1, "at": "q = (1/9, 0, −1/7)", "equivalent_wavevectors": 2, "frequency_cm-1": 22, "speed_km_per_s": 3.1, "lifetime_ps": 100, "percent_of_heat": 2.0}, {"branch": 1, "at": "q = (0, 1/5, 0)", "equivalent_wavevectors": 2, "frequency_cm-1": 18, "speed_km_per_s": 3.2, "lifetime_ps": 98, "percent_of_heat": 1.9}, {"branch": 3, "at": "q = (0, 1/5, 0)", "equivalent_wavevectors": 2, "frequency_cm-1": 35, "speed_km_per_s": 6.2, "lifetime_ps": 26, "percent_of_heat": 1.8}], "heat_capacity_weighted_anharmonic_linewidth_percent_of_frequency": 0.99, "cubic_forces_at_classical_thermal_displacements_percent_of_harmonic": 18, "four_phonon_percent_of_heat_carrying_phonons_scattering": 7, "tunnelling_percent_of_conductivity": 4}, "structure": {"cell": {"a": 6.993, "b": 11.929, "c": 7.545, "beta": 107.18}, "sites": [["Sr", "2a", 0, 0, 0], ["Ca", "4g", 0, 0.3262, 0], ["Ca", "4h", 0, 0.1645, 0.5], ["P", "4i", 0.2805, 0, 0.7425], ["P", "4i", 0.4486, 0, 0.3386], ["P", "8j", 0.2221, 0.3453, 0.7332]], "relaxed_in": "r²SCAN", "starting_structure": "a calculated one, made by putting other elements into a structure from the Materials Project or the Crystallography Open Database and relaxing it with the learned potential PET-OMat"}, "ground_state": {"method": "r²SCAN", "program": "dft", "energy_above_hull_meV_per_atom": 7, "magnetic_order": "none"}, "notes_on_the_results": {"notes": ["The direction of the lowest principal value lies along b.", "The conductivity would be 8% higher without four-phonon scattering, and unchanged in the relaxation-time approximation.", "Our own correction for the longest sound waves, which phono3py's mesh samples poorly, gives 12% of the conductivity.", "The grains' walls are taken to scatter every phonon. The conductivity in grains includes 0.17 W/(m K) of tunnelling, which was calculated again with the walls' scattering added to the modes' widths. The values by axis within one grain include tunnelling.", "Tunnelling isn't calculated again for the mean values without four-phonon scattering and with one isotope of each element, but is held at 0.17 W/(m K).", "By the fitted force constants, the lowest optical mode at Γ is 85 cm⁻¹, with 74% of its kinetic energy on Sr, 15% on Ca (10% on Ca1) and 10% on P; and the lowest mode of the waves that double the cell, at the zone-boundary point q = (1, 0, 0) ≡ (0, 1, 0), is 64 cm⁻¹, with 62% of its kinetic energy on Sr, 27% on P (10% on P3) and 11% on Ca. A mode can be low because its atoms are heavy, so these shares needn't show which atom is held most loosely.", "A separate calculation of its harmonic spectrum, by frozen waves, found no imaginary mode at its own wavevectors."]}, "run_times": {"this_property": ["Drawing of randomly displaced supercells: 2 s on 4 vCPUs (AMD EPYC).", "r²SCAN single point, 106 runs: from 6 s (39 atoms, 2×2×2 k-mesh) to 21 s (65 atoms, 12 k-points) on 16 vCPUs (AMD EPYC), summing to 20 min.", "r²SCAN single point, 6 runs (39 atoms, 6 k-points): 18 to 21 s each on 4 vCPUs (AMD EPYC), summing to 2.0 min.", "r²SCAN DFPT permittivity and Born charges with their ground state (13 atoms, 84 k-points, further k-points of its own for the field's response): 49 s on 16 vCPUs (AMD EPYC).", "phono3py and FourPhonon, phonon Boltzmann transport with three-phonon scattering and randomly sampled four-phonon processes, after a fit of force constants to given forces (13 atoms, 630 three-phonon q-points): 8.3 min on 16 vCPUs (AMD EPYC).", "Together these used 7.9 vCPU-hours."]}}